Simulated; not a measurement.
{"formula": "V6CrGe", "space_group": "Pm-3", "property": "relaxed structure and formation energy", "method": {"name": "r²SCAN", "program": "dft", "known_error": "On magnetic metals in our tests, it missed measured formation enthalpies by 0.08 eV per atom and volumes by 2% on average. Its competing phases and elements may have used any of our builds. Put on one zero, their energies agreed within 0.13 meV per atom in nine of ten, but about one magnetic run in fifty ended in another state."}, "notes": ["A learned potential took the relaxation's first steps, and DFT finished it. No distortion of lower symmetry was looked for, except any that an order of spins or orbitals brings, so the crystal may be unstable against one.", "The hull is built from a list of measured and predicted phases of these elements, in the same method. Most of those were relaxed by a learned potential and then loosely by DFT, which in a few left the potential's cell as it was.", "In our tests the cohesive energies of 22 transition metals missed by 0.4 eV per atom on average, and a compound carries its elements' errors in proportion.", "The states at the Fermi level are averaged over about 0.1 eV.", "The formation energy is relative to bcc V, antiferromagnetic bcc Cr and diamond Ge.", "Our list of phases has no other structure of this formula, so none was compared.", "r²SCAN puts the magnetic metals Cr, Fe and Co too low in energy beside many of their compounds, so one that has been made can seem unstable, most of all where that element is among its competing phases. In our tests, the formation energies of CoSb, Co₂P, Zr₂Co, HfCo₂, FeGe, FeSi and Cr₃Si lay about 0.1 to 0.2 eV per atom above measured ones, but those of Pt's alloys with Cr or Fe (CrPt₃, FePt, FePt₃ and Fe₃Pt) lay about as far below.", "r²SCAN can give a metal moments that are too large, or that the real one lacks, and can choose the wrong order."], "structure": {"cell": {"a": 4.723}, "sites": [["V", "6f", 0.2435, 0, 0.5], ["Cr", "1a", 0, 0, 0], ["Ge", "1b", 0.5, 0.5, 0.5]], "relaxed_in": "r²SCAN", "before_relaxation": {"source": "a calculated one from the Alexandria database", "space_group": "Pm-3", "cell": {"a": 4.729}, "sites": [["V", "6f", 0.2425, 0, 0.5], ["Cr", "1a", 0, 0, 0], ["Ge", "1b", 0.5, 0.5, 0.5]]}}, "values": {"formation_energy_eV_per_atom": -0.183, "energy_above_hull_meV_per_atom": 19, "cohesive_energy_eV_per_atom": 4.61, "band_gap_eV": 0.0, "states_at_fermi_level_per_eV_per_atom": 0.51, "unenhanced_sommerfeld_coefficient_mJ_per_K2_per_mol_of_atoms": 1.19, "density_g_per_cm3": 6.78, "volume_Å3_per_atom": 13.17, "magnetic_order": "ferrimagnetic", "kind_of_order_is_decided_in_this_method": true, "net_moment_μB_per_formula_unit": 0.11, "dimensions_of_bonding": 3, "is_polar": false, "nearest_neighbours_Å": {"V–V": 2.3, "V–Cr": 2.63, "V–Ge": 2.65}, "neighbours": {"V": "10 V (1 at 2.30, 1 at 2.42 and 8 at 2.89 Å), 2 Cr at 2.63 Å and 2 Ge at 2.65 Å", "Cr": "12 V at 2.63 Å [distorted icosahedron]", "Ge": "12 V at 2.65 Å [icosahedron]"}, "lowest_mixture_of_other_formulas": [{"formula": "V7Ge", "space_group": "Pm-3", "share_of_atoms": 0.75, "formation_energy_eV_per_atom": -0.205, "structure_is_by_analogy": true}, {"formula": "V3Ge", "space_group": "Pm-3n", "share_of_atoms": 0.125, "formation_energy_eV_per_atom": -0.384, "structure_is_from": "the Materials Project"}, {"formula": "Cr", "share_of_atoms": 0.125}], "energy_above_that_mixture_meV_per_atom": 19}, "notes_on_the_results": {"notes": ["The relaxed crystal is itself among the listed phases, one from Alexandria."]}, "run_times": {"relaxation_and_ground_state": ["The learned potential PET-OMat, first guess at the structure, which DFT may not use (8 atoms): 10 s on 4 vCPUs (Intel Xeon).", "r²SCAN single point, 12 runs (8 atoms): from 7 s (432 k-points, light settings) to 30 s (432 k-points, spin-polarised, light settings) on 4 vCPUs (AMD EPYC), summing to 3.2 min.", "r²SCAN single point, 7 runs (16 atoms, spin-polarised): from 9 s (5×5×5 k-mesh, light settings) to 57 s (432 k-points) on 16 vCPUs (AMD EPYC), summing to 2.3 min.", "r²SCAN relaxation, 3 runs (spin-polarised): from 9 s (8 atoms, 432 k-points, 5 steps) to 60 s (16 atoms, 180 k-points, 6 steps) on 16 vCPUs (AMD EPYC), summing to 2.0 min.", "r²SCAN relaxation (8 atoms, 432 k-points, 7 steps): 14 s on 4 vCPUs (AMD EPYC).", "r²SCAN single point, 2 runs (8 atoms, spin-polarised, light settings): 21 s (256 k-points) and 22 s (250 k-points) on 4 vCPUs (AMD EPYC).", "r²SCAN single point with band energies (8 atoms, 864 k-points, bands at 121 k-points, spin-polarised): 13 s on 16 vCPUs (AMD EPYC).", "Together these used 89 vCPU-minutes."]}}